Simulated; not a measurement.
{"formula": "La3BiAs", "space_group": "Pnma", "property": "Bader charges", "method": {"name": "r²SCAN+rVV10, with Bader's analysis of the density", "program": "our DFT code", "known_error": "In our tests on over 100 crystals, our DFT code's and VASP's mean charges of an element differed by 0.01 e in the median, and by about 0.3 e at most, in perchlorates, where our DFT code's match a calculation with all the electrons."}, "notes": ["Sites are numbered by element in the order of the structure's list, and are given only where an element's atoms differ by 0.05 e or more.", "A Bader charge is not an oxidation state: in a salt it's usually smaller, and in an alloy it also counts how the atoms share the space.", "Our own script averages the atoms' charges, and gives any maximum of the density on a bond between two like atoms of a non-metal or metalloid to those atoms.", "Electrons between the atoms, as in an electride, count as an atom's unless the density has a maximum there.", "The values leave out spin–orbit coupling.", "The remaining notes are on the crystal's structure and ground state.", "r²SCAN+rVV10 can give a metal moments that are too large, or that the real one lacks, and can choose the wrong order."], "caution": "The crystal's structure or ground state is in some doubt; see the notes after the results.", "values": {"mean_charges_e": {"La": 1.2, "Bi": -1.74, "As": -1.85}, "charges_of_unlike_sites_e": {"La1": 1.21, "La2": 1.15, "La3": 1.24}, "mean_basin_volumes_Å3": {"La": 27.5, "Bi": 45.2, "As": 33.6}}, "structure": {"cell": {"a": 8.924, "b": 4.503, "c": 16.065}, "sites": [["La", "4c", 0.0255, 0.25, 0.1094], ["La", "4c", 0.1492, 0.25, 0.5204], ["La", "4c", 0.3105, 0.25, 0.7803], ["Bi", "4c", 0.4135, 0.25, 0.1785], ["As", "4c", 0.18, 0.25, 0.9453]], "relaxed_in": "r²SCAN+rVV10", "starting_structure": "a calculated one from the Alexandria database"}, "ground_state": {"method": "r²SCAN+rVV10", "program": "our DFT code", "energy_above_hull_meV_per_atom": 44, "magnetic_order": "ferromagnetic", "kind_of_order_is_decided_in_this_method": false}, "notes_on_the_results": {"notes": ["The remaining notes are on the crystal's structure and ground state.", "The magnetic order is undecided, since a rougher run with opposed spins, which are slight within the atomic spheres, ended near or below parallel spins and wasn't followed up."]}, "run_times": {"this_property": ["Our DFT code, r²SCAN+rVV10 single point with Bader charges (20 atoms, 128 k-points, spin-polarised): 2.7 min on 16 vCPUs (Intel Xeon)."]}}